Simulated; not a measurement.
{"formula": "Ba3Bi2O6", "space_group": "P-1", "property": "Seebeck coefficient against doping and temperature", "of": {"carriers": "holes"}, "method": {"name": "Boltzmann equation at a constant relaxation time, on HSE06's bands with spin–orbit coupling, as our own script fitted them to its levels and r²SCAN's", "program": "Our DFT code and BoltzTraP2 26.3.1", "known_error": "In our only tests with gaps over 1 eV in r²SCAN, on three oxides and TiCoSb, whose gaps reach 2.2 eV, it fell short of all 14 measured coefficients, typically by a third. Our checks add no k-points between the lines that a note describes, so a value can occasionally be off by several times what they show, above all where many bands cross near an edge, as in a supercell."}, "notes": ["Each mass is that of one parabolic band with as many holes and the same conductivity or Seebeck coefficient.", "The values without an axis are for grains of all orientations side by side. In so low a symmetry the axes are the conductivity's principal ones, which are found anew at each doping and temperature.", "While one sign of carrier conducts, the coefficient depends on how the relaxation time changes with energy, and not on its length. The second set of values has scattering in proportion to the density of states, which in doped crystals missed measurements by more, nearly always falling short, and sometimes had the wrong sign.", "The highest power factor is sought among the dopings of 10¹⁷ to 10²¹ per cm³ that give the coefficient the carriers' own sign, and leave the Fermi level within 0.5 eV of the gap.", "Doping only moves the Fermi level in the static crystal's bands, which is crude at 10²¹ per cm³. Phonon drag and polarons are left out, and whether the crystal can be so doped or so heated isn't calculated."], "caution": "Some of these results are doubtful; see the notes after them.", "structure": {"cell": {"a": 6.344, "b": 9.93, "c": 12.091, "alpha": 74.26, "beta": 89.59, "gamma": 71.58}, "sites": [["Ba", "1a", 0, 0, 0], ["Ba", "2i", 0.1159, 0.7279, 0.7838], ["Ba", "2i", 0.1799, 0.6026, 0.1997], ["Ba", "2i", 0.4065, 0.2095, 0.4254], ["Ba", "2i", 0.4925, 0.0343, 0.799], ["Bi", "2i", 0.0475, 0.8916, 0.3836], ["Bi", "2i", 0.2535, 0.5029, 0.5742], ["Bi", "2i", 0.3497, 0.3398, 0.989], ["O", "2i", 0.0278, 0.4212, 0.3456], ["O", "2i", 0.1181, 0.8757, 0.2193], ["O", "2i", 0.2229, 0.0391, 0.3699], ["O", "2i", 0.2579, 0.9453, 0.6676], ["O", "2i", 0.2758, 0.32, 0.1562], ["O", "2i", 0.2798, 0.1553, 0.9752], ["O", "2i", 0.3049, 0.7449, 0.9835], ["O", "2i", 0.3115, 0.279, 0.6396], ["O", "2i", 0.4449, 0.5557, 0.6853]], "relaxed_in": "r²SCAN", "starting_structure": "a guess, made by putting other elements into another crystal's structure, and relaxing or resizing it with learned potentials"}, "values": {"net_doping_per_cm3": [1e+18, 1e+19, 1e+20, 1e+21], "seebeck_coefficient_microvolt_per_K": {"300 K": [661, 463, 265, 63], "600 K": [711, 512, 313, 114], "900 K": [744, 546, 347, 151]}, "seebeck_coefficient_with_scattering_by_density_of_states_microvolt_per_K": {"300 K": [614, 416, 222, 57], "600 K": [701, 503, 306, 124], "900 K": [747, 549, 351, 162]}, "seebeck_coefficient_by_axis_microvolt_per_K": {"best conducting": {"300 K": [664, 466, 268, 62], "600 K": [710, 512, 313, 114], "900 K": [746, 548, 350, 156]}, "second": {"300 K": [640, 441, 243, 41], "600 K": [693, 494, 296, 123], "900 K": [738, 540, 344, 162]}, "third": {"300 K": [690, 491, 294, 92], "600 K": [735, 537, 338, 105], "900 K": [745, 546, 344, 120]}}, "conductivity_over_relaxation_time_1e18_per_ohm_m_s": {"300 K": [0.0049, 0.049, 0.47, 3.2], "600 K": [0.0029, 0.029, 0.28, 2.2], "900 K": [0.0022, 0.022, 0.22, 1.8]}, "conductivity_over_relaxation_time_by_axis_1e18_per_ohm_m_s": {"best conducting": {"300 K": [0.0083, 0.083, 0.8, 5.6], "600 K": [0.005, 0.05, 0.49, 3.7], "900 K": [0.0038, 0.038, 0.37, 3.1]}, "second": {"300 K": [0.0042, 0.042, 0.39, 2.2], "600 K": [0.0022, 0.022, 0.21, 1.5], "900 K": [0.0015, 0.015, 0.15, 1.3]}, "third": {"300 K": [0.0021, 0.021, 0.21, 1.8], "600 K": [0.0016, 0.016, 0.16, 1.3], "900 K": [0.0013, 0.013, 0.13, 1.0]}}, "fermi_level_below_the_valence_band_top_eV": {"300 K": [-0.15, -0.09, -0.02, 0.06], "600 K": [-0.35, -0.23, -0.11, 0.04], "900 K": [-0.56, -0.38, -0.2, 0.01]}, "conductivity_mass_in_electron_masses": {"300 K": [5.8, 5.8, 6.0, 8.9], "600 K": [9.6, 9.6, 9.9, 13], "900 K": [13, 13, 13, 16]}, "seebeck_mass_in_electron_masses": {"300 K": [3.7, 3.7, 3.6, 2.1], "600 K": [2.7, 2.7, 2.6, 2.1], "900 K": [2.3, 2.3, 2.3, 2.1]}, "highest_power_factor_over_relaxation_time_1e10_W_per_m_K2_s": {"300 K": 3.8, "600 K": 3.9, "900 K": 4.4}, "doping_at_that_power_factor_per_cm3": {"300 K": 2e+20, "600 K": 4e+20, "900 K": 6e+20}, "seebeck_coefficient_at_that_power_factor_microvolt_per_K": {"300 K": 190, "600 K": 197, "900 K": 192}, "gap_of_these_bands_eV": 3.99}, "ground_state": {"method": "r²SCAN", "program": "our DFT code", "energy_above_hull_meV_per_atom": 0, "magnetic_order": "none"}, "notes_on_the_results": {"notes": ["The holes are so heavy that they may hop rather than move in bands, which the calculation assumes.", "The bands are r²SCAN's, corrected by a fit to HSE06's own levels at 34 k-points. Near the edges the fit misses a point that is left out of it by about 3 meV, on average.", "The bands have a gap of 3.99 eV.", "Within 0.3 eV of their top, the valence bands have maxima at the zone-boundary point k = (0.5, 0, −0.5) (one valley) and at a point near k = (−0.15, 0.31, 0.03) (2 valleys, 0.15 eV lower). Here k is in the reciprocal axes of the conventional cell. Valleys with a barrier of under 15 meV between them count as one. Where two bands cross, the interpolation can make the crossing look like a valley.", "The sums count the calculated bands' states within 1.2 eV of the band edges, with BoltzTraP2's limit on the Fermi function's argument (fd._FD_XMAX) set to 60. For the second set, our script finds the mean squared velocity at each energy in bins of 0.005 meV, on up to eight randomly shifted k-meshes.", "BoltzTraP2 interpolated the bands from 357 k-points that symmetry leaves distinct, and misses further points near the edges by about 2 meV. The crystal's lattice planes lie up to 11.6 Å apart, so each k-point near a band edge was put on a line of 12 across the zone, at right angles to those planes. As a check, the sums were repeated with lines of half as many, and with a Fourier series that is smoother from one line to the next, each time with other random shifts. That changes the given tables of Seebeck coefficients and conductivities by 3% or less, with a coefficient's size taken as at least 86 μV/K and at most 500.", "The remaining notes are on the crystal's structure and ground state.", "An estimate puts this formula's other structure higher. It rests on a stored DFT result in VASP's r²SCAN, shifted by a fit to the scale of our DFT code's r²SCAN. Only the shift depends on a structure that a learned potential relaxed.", "Without spin–orbit coupling, a wide gap in r²SCAN of an oxide of Bi is typically within about 10% of the measured edge of absorption."]}, "run_times": {"this_property": ["Our DFT code, r²SCAN+SOC single point with band energies, 5 runs (33 atoms, 18 k-points): from 39 s (bands at 28 k-points) to 3.0 min (bands at 48 k-points) on 16 vCPUs, summing to 7.8 min.", "Gaussian-process model of a hybrid's correction to the bands, 3 runs: 2 s each on 4 vCPUs (AMD EPYC), summing to 6 s.", "Our DFT code, HSE06+SOC single point with band energies, 5 runs (33 atoms, 6 k-points, bands at 6 k-points, light settings): 2.8 to 4.5 min each on 32 vCPUs (Intel Xeon), summing to 18 min.", "Our DFT code, r²SCAN+SOC single point with band energies, 5 runs (33 atoms, 18 k-points): from 2.4 min (bands at 52 k-points) to 3.2 min (bands at 51 k-points) on 16 vCPUs (Intel Xeon), summing to 14 min.", "BoltzTraP2, band interpolation and Boltzmann transport, 3 runs (33 atoms, 25 bands): from 33 s (180 irreducible k-points) to 45 s (357 irreducible k-points) on 4 vCPUs (AMD EPYC), summing to 2.0 min.", "BoltzTraP2, band interpolation and search for valleys (33 atoms, 25 bands, 106 irreducible k-points): 5 s on 4 vCPUs (AMD EPYC).", "Together these used 16 vCPU-hours."]}}